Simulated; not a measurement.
{"formula": "Zr2Pd2Ag2InAl", "space_group": "P-4m2", "property": "orbital make-up of the electronic states", "method": {"name": "r²SCAN, with Löwdin's projections of the states", "program": "our DFT code", "known_error": "In our tests on 61 crystals, our DFT code and VASP agreed within 0.05 eV on a centre and 1 point on a share nine times in ten, but another choice of orbitals often changes a share by 10 to 60% of itself, and typically moves a centre by 0.1 eV, or by 0.3 for an early metal's d and 0.7 for a metal's p."}, "notes": ["Our DFT code projects the states on free atoms' orbitals, made orthogonal by Löwdin's method, and our own script averages over energy, so counts and shares are approximate.", "A shell's centre is the mean energy of the middle 80% of its filled states, over all its element's atoms, and its marks are the means around their 10% and 90% points. Its count includes its share of the bonds, so a formally empty shell has one too.", "Energies are from the Fermi level, and states are counted down to −12 eV, or −17 for Zr 4d, In 5s, In 5p and Al 3p. A shell may have gaps between its marks, so its centre is a mean and needn't be a level. Weight in a distant band can pull a mark far out, and the centre too.", "Densities of states are of both spins, and are converged to about 5%, except beside narrow peaks and in dips. Those at the Fermi level are averaged over about 0.1 eV, so beside a steep edge they take in its tail.", "The rest of the states lies in shells that aren't named, such as most elements' outer s, or in no orbital, as between the atoms. Most metals' empty p shells aren't projected on, so their neighbours' counts and shares take in part of that weight.", "These states are calculated without spin–orbit coupling, which would split In 5p."], "values": {"filled_shells": {"Zr 4d": {"electrons_per_atom": 3.1, "centre_eV": -2.37, "lower_mark_eV": -5.9, "upper_mark_eV": -0.3}, "Pd 4d": {"electrons_per_atom": 9.2, "centre_eV": -3.44, "lower_mark_eV": -4.7, "upper_mark_eV": -2.1}, "Ag 4d": {"electrons_per_atom": 9.7, "centre_eV": -5.62, "lower_mark_eV": -6.2, "upper_mark_eV": -4.2}, "In 5s": {"electrons_per_atom": 1.2, "centre_eV": -6.35, "lower_mark_eV": -8.0, "upper_mark_eV": -2.2}, "In 5p": {"electrons_per_atom": 2.6, "centre_eV": -2.84, "lower_mark_eV": -5.9, "upper_mark_eV": -0.6}, "Al 3p": {"electrons_per_atom": 2.6, "centre_eV": -2.9, "lower_mark_eV": -5.9, "upper_mark_eV": -0.5}}, "states_at_the_fermi_level_per_eV_per_atom": 0.37, "mean_states_per_eV_per_atom_in_ranges_from_the_fermi_level": {"−1.5 to 0 eV": 0.58, "−0.3 to 0 eV": 0.53, "0 to 0.3 eV": 0.28, "0 to 1.5 eV": 0.38}, "shares_at_the_fermi_level_percent": {"Zr 4d": 55, "Pd 4d": 12, "Al 3p": 11, "In 5p": 8, "Ag 4d": 5, "the rest": 9}, "states_at_the_fermi_level_per_eV_per_atom_of_its_element": {"Zr 4d": 0.82, "Pd 4d": 0.18, "Ag 4d": 0.081, "In 5s": 0.014, "In 5p": 0.22, "Al 3p": 0.31}}, "structure": {"cell": {"a": 4.618, "c": 6.691}, "sites": [["Zr", "1a", 0, 0, 0], ["Zr", "1c", 0.5, 0.5, 0.5], ["Pd", "2g", 0, 0.5, 0.2681], ["Ag", "2g", 0, 0.5, 0.7396], ["In", "1b", 0.5, 0.5, 0], ["Al", "1d", 0, 0, 0.5]], "relaxed_in": "r²SCAN", "starting_structure": "a calculated one from the Open Quantum Materials Database"}, "ground_state": {"method": "r²SCAN", "program": "our DFT code", "energy_above_hull_meV_per_atom": 58, "magnetic_order": "none"}, "notes_on_the_results": {"notes": ["Within 1.5 eV of the Fermi level the density of states, per eV and atom and averaged over about 0.1 eV, is highest (0.96) at the upper end of that range. Within 1.5 eV of the Fermi level it is lowest (0.20) at +0.35 eV."]}, "run_times": {"this_property": ["Our DFT code, r²SCAN single point with density of states (8 atoms, 384 k-points, 1,960-point k-mesh for the density of states): 31 s on 16 vCPUs (AMD EPYC)."]}}